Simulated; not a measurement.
{"formula": "SrYBS4", "space_group": "P2_1/m", "property": "surface energy and band edges", "of": {"face": "(0 1 0)", "termination": "S, with SrYBS2 at 1.52 Å beneath it as cut"}, "method": {"name": "r²SCAN on a slab, with HSE06 for the band edges that are marked so", "program": "dft", "known_error": "In our tests on ten faces, ionisation energies were on average 0.4 eV off in HSE06 and 0.8 in r²SCAN, and up to 1.1 and 1.7 too low (MgO), and seven faces' affinities 0.3 and 0.4 eV off on average, and up to 0.9 and 1.2; the surface energy is untested."}, "notes": ["The cut parts a slightly buckled plane of atoms, and a face that ends in the whole plane can have very different values.", "The cut breaks 8.6 Sr–S (3.03 to 3.26 Å) and 8.6 Y–S (2.80 to 3.30 Å) bonds per nm², for the two new faces together.", "The slab is bare and stoichiometric. A learned potential (PET-OMat) chose its cut and starting positions, from which r²SCAN relaxed it, with its middle held. A reconstruction may have been missed.", "The remaining notes are on the crystal's structure and ground state.", "The gap in r²SCAN is typically 20 to 30% too narrow, by our tests."], "values": {"surface_energy_J_per_m2": 0.54, "ionisation_energy_eV": 5.85, "electron_affinity_eV": 3.74, "ionisation_energy_hse06_eV": 6.21, "electron_affinity_hse06_eV": 3.57, "gap_at_face_eV": 2.1, "tensile_surface_stress_averaged_over_directions_N_per_m": 0.1, "outer_atoms_move_out_from_slab_middle_A": {"S": -0.15}}, "structure": {"cell": {"a": 6.156, "b": 6.296, "c": 7.953, "beta": 107.51}, "sites": [["Sr", "2e", 0.2202, 0.25, 0.429], ["Y", "2e", 0.2707, 0.25, 0.947], ["B", "2e", 0.717, 0.25, 0.8107], ["S", "2e", 0.8935, 0.25, 0.0597], ["S", "2e", 0.906, 0.25, 0.651], ["S", "4f", 0.4839, 0.509, 0.2355]], "relaxed_in": "r²SCAN", "starting_structure": "a calculated one from the Alexandria database", "slab": {"atoms": 42, "thickness_A": 18.9, "surface_cell": {"a": 6.16, "b": 7.95, "gamma": 72.5}}}, "ground_state": {"method": "r²SCAN", "program": "dft", "energy_above_hull_meV_per_atom": 35, "magnetic_order": "none"}, "run_times": {"this_property": ["The learned potential PET-OMat, first guess at the structure, which DFT may not use (14 atoms): 7 s on 4 vCPUs (AMD EPYC).", "The learned potential PET-OMat, screening and relaxations of candidate slabs, 3 runs (at most 128 atoms): from 42 s (1 face) to 6.5 min (14 faces) on 16 vCPUs, summing to 8.1 min.", "r²SCAN relaxation in a fixed cell, 6 runs (cell with vacuum): from 12 s (28 atoms, 9 k-points, 5 steps) to 45 s (70 atoms, 6 k-points, 6 steps) on 16 vCPUs (AMD EPYC), summing to 2.5 min.", "r²SCAN single point, 7 runs (cell with vacuum): from 9 s (28 atoms, 12 k-points) to 31 s (70 atoms, 9 k-points) on 16 vCPUs, summing to 1.9 min.", "r²SCAN single point, 5 runs: from 8 s (14 atoms, 48 k-points) to 19 s (28 atoms, 4 k-points, cell with vacuum) on 4 vCPUs, summing to 71 s.", "r²SCAN single point with band energies, 3 runs (cell with vacuum): from 33 s (42 atoms, 12 k-points, bands at 20 k-points) to 66 s (70 atoms, 9 k-points, bands at 20 k-points) on 16 vCPUs (AMD EPYC), summing to 2.3 min.", "r²SCAN single point with band energies, 2 runs (14 atoms, bands at 1 k-point): 7 s (30 k-points) and 7 s (24 k-points) on 4 vCPUs (AMD EPYC).", "HSE06 single point with band energies (14 atoms, 30 k-points, bands at 2 k-points): 10 s on 16 vCPUs (AMD EPYC).", "HSE06 single point, 3 runs (4 k-points, cell with vacuum): from 18 s (28 atoms) to 64 s (42 atoms) on 16 vCPUs, summing to 2.0 min.", "Together these used 4.6 vCPU-hours.", "These runs were for 3 cuts of its faces together."]}}